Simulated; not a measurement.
{"formula": "CsK2AsS4", "space_group": "I-42m", "property": "relaxed structure and formation energy", "method": {"name": "r²SCAN+rVV10", "program": "dft"}, "notes": ["A learned potential took the relaxation's first steps, and DFT finished it. No distortion of lower symmetry was looked for, except any that an order of spins or orbitals brings, so the crystal may be unstable against one.", "The hull is built from a list of measured and predicted phases of these elements, in the same method. Most of those were relaxed by a learned potential and then loosely by DFT, which in a few left the potential's cell as it was.", "The formation energy is relative to bcc Cs, bcc K, grey As and orthorhombic S₈.", "Our list of phases has no other structure of this formula, so none was compared.", "The gap in r²SCAN+rVV10 is typically 20 to 30% too narrow, by our tests."], "structure": {"cell": {"a": 7.789, "c": 8.631}, "sites": [["Cs", "2a", 0, 0, 0], ["K", "4d", 0, 0.5, 0.25], ["As", "2b", 0, 0, 0.5], ["S", "8i", 0.1648, 0.1648, 0.3616]], "relaxed_in": "r²SCAN+rVV10", "before_relaxation": {"source": "a calculated one from the Alexandria database", "space_group": "I-42m", "cell": {"a": 7.911, "c": 8.9}, "sites": [["Cs", "2a", 0, 0, 0], ["K", "4d", 0, 0.5, 0.25], ["As", "2b", 0, 0, 0.5], ["S", "8i", 0.1629, 0.1629, 0.3619]]}}, "values": {"formation_energy_eV_per_atom": -1.006, "energy_above_hull_meV_per_atom": 69, "cohesive_energy_eV_per_atom": 3.25, "band_gap_eV": 2.45, "gap_is_direct": true, "least_direct_gap_eV": 2.45, "density_g_per_cm3": 2.63, "volume_Å3_per_atom": 32.73, "magnetic_order": "none", "dimensions_of_bonding": 3, "is_polar": false, "nearest_neighbours_Å": {"As–S": 2.17, "K–S": 3.06, "Cs–S": 3.61}, "neighbours": {"Cs": "8 S (4 at 3.61 and 4 at 3.88 Å) [CsS₈ triangular dodecahedron]", "K": "4 S at 3.06 Å [KS₄, with angles of 96 and 143°]", "As": "4 S at 2.17 Å [AsS₄ tetrahedron]", "S": "1 As at 2.17 Å, 2 K at 3.06 Å and 2 Cs at 3.61 and 3.88 Å"}, "shortest_distances_of_other_pairs_Å": {"Cs–As": 4.32}, "lowest_mixture_of_other_formulas": [{"formula": "K3AsS4", "space_group": "Pnma", "share_of_atoms": 0.667, "formation_energy_eV_per_atom": -1.056, "structure_is_from": "the Materials Project"}, {"formula": "Cs3AsS4", "space_group": "Pnma", "share_of_atoms": 0.333, "formation_energy_eV_per_atom": -1.112, "structure_is_from": "Alexandria"}], "energy_above_that_mixture_meV_per_atom": 69}, "notes_on_the_results": {"notes": ["No moments survive from a start with parallel spins.", "The band gap is direct, at the zone-boundary point k = (0, 0, 1). Here k is in the reciprocal axes of the conventional cell."], "on_the_method": {"known_error": "On compounds with a large volume per atom in our tests, it missed measured formation enthalpies by 0.06 eV per atom and volumes by 1.7% on average. Its competing phases and elements may have used any of our builds. Put on one zero, their energies agreed within 0.13 meV per atom in nine of ten, but about one magnetic run in fifty ended in another state."}}, "run_times": {"relaxation_and_ground_state": ["The learned potential PET-MAD, first guess at the structure, which DFT may not use (8 atoms): 13 s on 4 vCPUs (Intel Xeon).", "r²SCAN+rVV10 single point, 2 runs (8 atoms): 14 s (32 k-points, spin-polarised) and 17 s (192 k-points) on 4 vCPUs (Intel Xeon).", "r²SCAN+rVV10 relaxation (8 atoms, 32 k-points, 5 steps): 22 s on 4 vCPUs (Intel Xeon).", "r²SCAN+rVV10 single point with band energies, 2 runs (8 atoms, 32 k-points): 12 s (bands at 3 k-points) and 18 s (bands at 37 k-points) on 4 vCPUs (Intel Xeon).", "Together these used 6.4 vCPU-minutes."]}}